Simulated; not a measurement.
{"formula": "Cs2RbMg3H9", "space_group": "R-3m", "property": "spin–orbit splittings at the band edges", "method": {"name": "r²SCAN with spin–orbit coupling", "program": "dft", "known_error": "In our tests on 11 semiconductors with no atom heavier than tellurium, r²SCAN's split-off energies were typically 5% under the measured ones (in Carrier and Wei, arXiv:cond-mat/0403409), while its gaps are usually too narrow, and its spin splittings have had only one test against measurement (Sakano et al., arXiv:1205.3005)."}, "notes": ["The bands, and so the gap, were made self-consistent with spin–orbit coupling, with no atom moved.", "The crystal has an inversion, which with time reversal keeps every level twofold, so no band's spins are split.", "Coordinates of k are in the reciprocal axes of the conventional cell.", "The remaining notes are on the crystal's structure and ground state.", "The gap in r²SCAN is typically 20 to 30% too narrow, by our tests."], "values": {"r²SCAN_gap_without_the_coupling_eV": 3.43, "r²SCAN_gap_with_the_coupling_eV": 3.44, "valence_top_at": "zone-boundary point k = (0.5, 0, 0.5)", "conduction_bottom_at": "zone-boundary point k = (0, 0, 1.5)", "valence_spin_splitting_meV": 0, "valence_spin_splitting_coefficient_α_eV_Å": 0, "conduction_spin_splitting_meV": 0, "conduction_spin_splitting_coefficient_α_eV_Å": 0}, "structure": {"cell": {"a": 6.147, "c": 22.175}, "sites": [["Cs", "6c", 0, 0, 0.2134], ["Rb", "3a", 0, 0, 0], ["Mg", "3b", 0, 0, 0.5], ["Mg", "6c", 0, 0, 0.3786], ["H", "9e", 0.5, 0, 0], ["H", "18h", 0.1381, 0.8619, 0.5596]], "relaxed_in": "r²SCAN", "starting_structure": "a calculated one, made by putting other elements into a structure from the Materials Project or the Crystallography Open Database and relaxing it with the learned potential PET-OMat"}, "ground_state": {"method": "r²SCAN", "program": "dft", "energy_above_hull_meV_per_atom": 4, "magnetic_order": "none"}, "notes_on_the_results": {"notes": ["Without the coupling, neither edge is a threefold level that lies clear of the other bands, so no split-off energy is given."]}, "run_times": {"this_property": ["r²SCAN+SOC single point with band energies (15 atoms, 49 k-points, with a search for the band edges over many further k-points): 13 s on 16 vCPUs (Intel Xeon)."]}}